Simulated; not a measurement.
{"formula": "MoCo2Ge3", "space_group": "Pmc2_1", "property": "orbital make-up of the electronic states", "method": {"name": "r²SCAN, with Löwdin's projections of the states", "program": "our DFT code", "known_error": "In our tests on 61 crystals, our DFT code and VASP agreed within 0.05 eV on a centre and 1 point on a share nine times in ten, but another choice of orbitals often changes a share by 10 to 60% of itself, and typically moves a centre by 0.1 eV, or by 0.3 for an early metal's d and 0.7 for a metal's p."}, "notes": ["Our DFT code projects the states on free atoms' orbitals, made orthogonal by Löwdin's method, and our own script averages over energy, so counts and shares are approximate.", "A shell's centre is the mean energy of the middle 80% of its filled states, over all its element's atoms, and its marks are the means around their 10% and 90% points. Its count includes its share of the bonds, so a formally empty shell has one too.", "Energies are from the Fermi level, and states are counted down to −12 eV, or −17 for Mo 4d, Ge 4s and Ge 4p. A shell may have gaps between its marks, so its centre is a mean and needn't be a level. Weight in a distant band can pull a mark far out, and the centre too.", "Densities of states are of both spins, and are converged to about 5%, except beside narrow peaks and in dips. Those at the Fermi level are averaged over about 0.1 eV, so beside a steep edge they take in its tail.", "The rest of the states lies in shells that aren't named, such as most elements' outer s, or in no orbital, as between the atoms. Most metals' empty p shells aren't projected on, so their neighbours' counts and shares take in part of that weight.", "The remaining notes are on the crystal's structure and ground state.", "r²SCAN puts the magnetic metals Cr, Fe and Co too low in energy beside many of their compounds, so one that has been made can seem unstable, most of all where that element is among its competing phases.", "r²SCAN can give a metal moments that are too large, or that the real one lacks, and can choose the wrong order."], "caution": "The crystal's structure or ground state is in some doubt; see the notes after the results.", "values": {"filled_shells": {"Mo 4d": {"electrons_per_atom": 5.5, "centre_eV": -2.23, "lower_mark_eV": -6.2, "upper_mark_eV": -0.4}, "Co 3d": {"electrons_per_atom": 7.9, "centre_eV": -1.92, "lower_mark_eV": -3.8, "upper_mark_eV": -0.5}, "Ge 4s": {"electrons_per_atom": 1.4, "centre_eV": -8.79, "lower_mark_eV": -11.0, "upper_mark_eV": -4.4}, "Ge 4p": {"electrons_per_atom": 2.8, "centre_eV": -3.4, "lower_mark_eV": -7.3, "upper_mark_eV": -1.1}}, "states_at_the_fermi_level_per_eV_per_atom": 0.4, "mean_states_per_eV_per_atom_in_ranges_from_the_fermi_level": {"−1.5 to 0 eV": 1.07, "−0.3 to 0 eV": 0.78, "0 to 0.3 eV": 0.24, "0 to 1.5 eV": 0.4}, "shares_at_the_fermi_level_percent": {"Co 3d": 40, "Mo 4d": 39, "Ge 4p": 15, "Ge 4s": 2, "the rest": 4}, "states_at_the_fermi_level_per_eV_per_atom_of_its_element": {"Mo 4d": 0.95, "Co 3d": 0.48, "Ge 4s": 0.013, "Ge 4p": 0.12}}, "structure": {"cell": {"a": 3.374, "b": 9.186, "c": 5.494}, "sites": [["Mo", "2a", 0, 0.1043, 0], ["Co", "2a", 0, 0.2226, 0.4877], ["Co", "2b", 0.5, 0.4656, 0.5052], ["Ge", "2a", 0, 0.387, 0.8112], ["Ge", "2b", 0.5, 0.0772, 0.6595], ["Ge", "2b", 0.5, 0.2905, 0.189]], "relaxed_in": "r²SCAN", "starting_structure": "a calculated one from the Alexandria database"}, "ground_state": {"method": "r²SCAN", "program": "our DFT code", "energy_above_hull_meV_per_atom": 89, "magnetic_order": "antiferromagnetic", "kind_of_order_is_decided_in_this_method": false}, "notes_on_the_results": {"notes": ["Within 1.5 eV of the Fermi level the density of states, per eV and atom and averaged over about 0.1 eV, is highest (1.46) at −1.40 eV. Within 1.5 eV of the Fermi level it is lowest (0.14) at +0.30 eV.", "The remaining notes are on the crystal's structure and ground state.", "The magnetic order is undecided, since the lowest states are too close to rank with confidence.", "Against the structure on which the magnetic orders were first compared, the lowest one's relaxation strains the crystal by up to 2.6% and shifts atoms by up to 0.07 Å."]}, "run_times": {"this_property": ["Our DFT code, r²SCAN single point with density of states (24 atoms, 231 k-points, 912-point k-mesh for the density of states, spin-polarised): 9.4 min on 16 vCPUs (AMD EPYC)."]}}